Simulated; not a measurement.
{"formula": "Na3DyY2S6", "space_group": "C2/m", "property": "relaxed structure and formation energy", "method": {"name": "r²SCAN", "program": "our DFT code", "known_error": "On compounds of trivalent lanthanides with 4f in the core in our tests, it missed measured volumes by 1.5% and five formation enthalpies by 0.1 eV per atom on average. Its competing phases and elements may have used any of our builds. Put on one zero, their energies agreed within 0.13 meV per atom in nine of ten, but about one magnetic run in fifty ended in another state."}, "notes": ["A learned potential took the relaxation's first steps, and DFT finished it. No distortion of lower symmetry was looked for, except any that an order of spins or orbitals brings, so the crystal may be unstable against one.", "The hull is built from a list of measured and predicted phases of these elements, in the same method. Most of those were relaxed by a learned potential and then loosely by DFT, which in a few left the potential's cell as it was.", "A label such as Na1 counts that element's sites, in the structure's order.", "The formation energy is relative to bcc Na, hcp Dy (taken without spin, though weak 5d moments would lower that metal by about 20 meV per atom in r²SCAN with 4f frozen), hcp Y (ferromagnetic in r²SCAN, unlike the real metal; the moments lower that metal by about 40 meV per Y atom) and orthorhombic S₈.", "Our list of phases has no other structure of this formula, so none was compared.", "Dy is calculated as trivalent, with its 4f electrons held in the core, so their moment and levels are left out. Its PAW file is pslibrary's, regenerated with an added f projector that was set by agreement with VASP.", "Holding 4f in the core leaves false steps in formation energy from one lanthanide to the next. The energy above the hull mostly cancels these steps. A frozen 4f shell overstates the lanthanides' contraction. In our r²SCAN tests against measured cells, insulators' volumes were typically 2% too large with Pr or Nd and 1 to 2% too small with Dy to Tm, against 0.5% too large with Y, La or Lu.", "The gap in r²SCAN is usually too narrow, but the 4f levels that are left out, above all Pr's and Tb's, can really lie inside a wide gap, and make the real one narrower still."], "values": {"formation_energy_eV_per_atom": -2.147, "energy_above_hull_meV_per_atom": 0, "band_gap_eV": 2.69, "gap_is_direct": false, "least_direct_gap_eV": 3.04, "density_g_per_cm3": 3.68, "volume_Å3_per_atom": 22.62, "magnetic_order_without_4f_moments": "none", "dimensions_of_bonding": 3, "is_polar": false, "nearest_neighbours_Å": {"Dy–S": 2.75, "Y–S": 2.75, "Na–S": 2.91}, "neighbours": {"Na1": "6 S (4 at 2.91 and 2 at 2.92 Å) [NaS₆ octahedron, angles 86 to 94°]", "Na2": "6 S (4 at 2.91 and 2 at 2.92 Å) [NaS₆ octahedron, angles 86 to 94°]", "Dy": "6 S at 2.75 Å [DyS₆ octahedron]", "Y": "6 S at 2.75 Å [YS₆ octahedron]", "S1": "1 Dy at 2.75 Å, 2 Y at 2.75 Å and 3 Na (2 at 2.91 and 1 at 2.92 Å)", "S2": "1 Dy at 2.75 Å, 2 Y at 2.75 Å and 3 Na (2 at 2.91 and 1 at 2.92 Å)"}, "shortest_distances_of_other_pairs_Å": {"Na–Na": 3.97, "Dy–Y": 3.97, "Y–Y": 3.97}, "lowest_mixture_of_other_formulas": [{"formula": "NaYS2", "space_group": "R-3m", "share_of_atoms": 0.667, "formation_energy_eV_per_atom": -2.146, "structure_is_from": "the Materials Project"}, {"formula": "NaDyS2", "space_group": "R-3m", "share_of_atoms": 0.333, "formation_energy_eV_per_atom": -2.148, "structure_is_from": "the Materials Project"}], "energy_above_that_mixture_meV_per_atom": 0}, "structure": {"cell": {"a": 6.882, "b": 11.922, "c": 7.003, "beta": 109.12}, "sites": [["Na", "2a", 0, 0, 0], ["Na", "4g", 0, 0.3333, 0], ["Dy", "2d", 0, 0.5, 0.5], ["Y", "4h", 0, 0.1666, 0.5], ["S", "4i", 0.2432, 0, 0.7285], ["S", "8j", 0.2426, 0.3335, 0.7284]], "relaxed_in": "r²SCAN", "before_relaxation": {"source": "a calculated one from the Alexandria database", "space_group": "C2/m", "cell": {"a": 6.906, "b": 11.961, "c": 7.07, "beta": 108.99}, "sites": [["Na", "2a", 0, 0, 0], ["Na", "4g", 0, 0.3333, 0], ["Dy", "2d", 0, 0.5, 0.5], ["Y", "4h", 0, 0.1667, 0.5], ["S", "4i", 0.2427, 0, 0.727], ["S", "8j", 0.2421, 0.3335, 0.727]]}}, "notes_on_the_results": {"notes": ["Through its 6 S, each Na shares edges with 6 Na, 2 Dy and 4 Y, and corners with 2 Dy and 4 Y. Through its 6 S, Dy shares edges with 6 Na and 6 Y, and corners with 6 Na. Through its 6 S, Y shares edges with 6 Na, 3 Dy and 3 Y, and corners with 6 Na.", "No moments survive from a start with parallel spins.", "The band gap is indirect, from Γ to the zone-boundary point k = (0.5, 0.5, −0.5). The least direct gap lies at a point near k = (0, 0.85, 0). Here k is in the reciprocal axes of the conventional cell."]}, "run_times": {"relaxation_and_ground_state": ["The learned potential PET-OMat, first guess at the structure, which DFT may not use (12 atoms): 14 s on 4 vCPUs (AMD EPYC).", "Our DFT code, r²SCAN single point, 2 runs (12 atoms): 14 s (32 k-points, spin-polarised) and 24 s (160 k-points) on 4 vCPUs (Intel Xeon).", "Our DFT code, r²SCAN relaxation (12 atoms, 32 k-points, 5 steps): 28 s on 4 vCPUs (Intel Xeon).", "Our DFT code, r²SCAN single point with band energies (12 atoms, 36 k-points, bands at 64 k-points): 8 s on 16 vCPUs (Intel Xeon).", "Our DFT code, r²SCAN single point with band energies, 2 runs (12 atoms, 36 k-points): 16 s (bands at 18 k-points) and 21 s (bands at 15 k-points) on 4 vCPUs (Intel Xeon).", "Together these used 9.9 vCPU-minutes."]}}